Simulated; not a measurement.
{"formula": "Ti2NbC", "space_group": "C2/m", "property": "electric field gradients and quadrupole couplings", "method": {"name": "r²SCAN", "program": "dft", "known_error": "In our tests on 74 crystals, 83 quadrupole couplings of various elements lay typically 10% from the measured ones, and within 25% four times in five, though small ones can be far off."}, "notes": ["The gradients are for atoms at rest. Vzz is the tensor's principal value of largest size. A coupling is the size of eQVzz/h, for the isotope's tabulated quadrupole moment Q (Stone, IAEA, INDC(NDS)-0833, 2021)."], "caution": "Some of these results are doubtful; see the notes after them.", "values": {"sites": {"Ti": {"Vzz_1e21_V_per_m2": -0.99, "asymmetry": 0.64, "isotope": "49Ti", "quadrupole_coupling_size_MHz": 5.89, "highest_NQR_line_MHz": 1.21}, "Nb": {"Vzz_1e21_V_per_m2": 5.56, "asymmetry": 0.73, "Vzz_axis": "at 33° to its shortest bond (to Ti)", "isotope": "93Nb", "quadrupole_coupling_size_MHz": 43.0, "highest_NQR_line_MHz": 6.85}, "C": {"Vzz_1e21_V_per_m2": 0.56, "asymmetry": 0.75}}}, "structure": {"cell": {"a": 5.129, "b": 3.058, "c": 7.514, "beta": 104.07}, "sites": [["Ti", "4i", 0.3917, 0, 0.663], ["Nb", "2a", 0, 0, 0], ["C", "2c", 0, 0, 0.5]], "relaxed_in": "r²SCAN", "starting_structure": "a calculated one from the Alexandria database"}, "ground_state": {"method": "r²SCAN", "program": "dft", "energy_above_hull_meV_per_atom": 80, "magnetic_order": "none"}, "notes_on_the_results": {"notes": ["By Löwdin's projections, Nb's d orbitals hold 4.43 electrons, and dxy + dx²−y² − (dxz + dyz)/2 − dz² is −0.04, with z along the axis of Vzz. These counts move charge from anions to cations, so they compare only between sites with like neighbours, and to about 0.03 electron. A positive imbalance makes Vzz more positive, but uneven p orbitals, which aren't counted, often outweigh it.", "At Ti and C, a coarser mesh of k-points may change the gradient by up to a quarter, or by 0.04 × 10²¹ V/m² where it is small."]}, "run_times": {"this_property": ["r²SCAN single point with electric field gradients, 2 runs (4 atoms): 13 s (7,290 k-points) and 28 s (17,797 k-points) on 16 vCPUs (AMD EPYC).", "r²SCAN single point (4 atoms, 3,872 k-points): 12 s on 16 vCPUs (AMD EPYC).", "Together these used 14 vCPU-minutes."]}}